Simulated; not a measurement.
{"formula": "Ba2IrPdZn6", "space_group": "Fm-3m", "property": "electric field gradients and quadrupole couplings", "method": {"name": "r²SCAN", "program": "dft", "known_error": "In our tests on 74 crystals, 83 quadrupole couplings of various elements lay typically 10% from the measured ones, and within 25% four times in five, though small ones can be far off."}, "notes": ["The gradients are for atoms at rest. Vzz is the tensor's principal value of largest size. A coupling is the size of eQVzz/h, for the isotope's tabulated quadrupole moment Q (Stone, IAEA, INDC(NDS)-0833, 2021).", "Spin–orbit coupling is left out, which can move the gradients at and beside Ir. In our tests it moved some heavy elements' by next to nothing, and Bi's in Bi₂Se₃ by over half."], "values": {"sites": {"Ba": {"Vzz_1e21_V_per_m2": 0.0}, "Ir": {"Vzz_1e21_V_per_m2": 0.0}, "Pd": {"Vzz_1e21_V_per_m2": 0.0}, "Zn": {"Vzz_1e21_V_per_m2": -13.8, "asymmetry": 0.0, "Vzz_axis": "along ⟨100⟩ (along its bonds to Ir and Pd)", "isotope": "67Zn", "quadrupole_coupling_size_MHz": 40.8, "highest_NQR_line_MHz": 12.2}}}, "structure": {"cell": {"a": 9.757}, "sites": [["Ba", "8c", 0.25, 0.25, 0.25], ["Ir", "4a", 0, 0, 0], ["Pd", "4b", 0.5, 0.5, 0.5], ["Zn", "24e", 0.2491, 0, 0]], "relaxed_in": "r²SCAN", "starting_structure": "a calculated one from the Alexandria database"}, "ground_state": {"method": "r²SCAN", "program": "dft", "energy_above_hull_meV_per_atom": 26, "magnetic_order": "none"}, "notes_on_the_results": {"notes": ["Among the atoms of Zn, Vzz lies along 3 different directions."]}, "run_times": {"this_property": ["r²SCAN single point with electric field gradients (10 atoms, 12×12×12 k-mesh): 11 s on 16 vCPUs (AMD EPYC).", "r²SCAN single point with electric field gradients (10 atoms, 9×9×9 k-mesh): 20 s on 4 vCPUs (AMD EPYC).", "Together these used 4.3 vCPU-minutes."]}}